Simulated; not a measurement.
{"material": "ZnS with Mg on 33.3% of the cation sites, stress-free", "series": ["Wurtzites with 16 Mg on cation sites, in a cell of 48 formula units, stress-free: the host changes", "ZnS with n Mg on cation sites, in a cell of 48 formula units, stress-free: the number n changes", "ZnS with 16 X on cation sites, in a cell of 48 formula units, stress-free: the element X changes"], "method": "Plane-wave PAW DFT in our DFT code, with static nuclei, in a neutral periodic cell of 48 formula units, Zn32Mg16S48. Structures were searched with the learned potential PET-MAD, which also proposed the steps, and relaxed on r²SCAN+rVV10's forces at the k-point (¼, ¼, ¼). Values in r²SCAN, PBEsol and LDA are each relaxed again in that functional, on its own lattice, and HSE06's are single points on the r²SCAN+rVV10 structures. Energies, gaps and charges are taken on four k-points that include Γ, after a search for lower electronic states, which also tries spin in the main method, and in the others if the gap is narrow. A gap is between the last filled and the first empty level there, a defect's included. The smooth cutoff is centred at 570 eV, or 510 eV in HSE06. The cell's size and c/a are free, and it keeps its hexagonal or cubic shape. The cations are in one fixed quasi-random arrangement. Coordinations are Hoppe's effective ones, with their weighted bond lengths. The layered structure is the wurtzite's own cell, relaxed with each column's mean buckling held at zero, so it needn't be a minimum. Rock salt and zinc blende have a quasi-random arrangement of their own. Two cells' levels are lined up by the mean electrostatic potential at their S atoms. There is no vibrational, surface or interface energy.", "known_errors": ["The checks against measurements give mean differences, for r²SCAN+rVV10 unless another method is named. Our marks were set beforehand. A value's is in brackets, and changes between compositions or stresses have to be within 50% of their size, with 80% going the right way.", "The lattice constant a, against AlScN and GaScN films: 0.8% off on 13 values (mark 1%); the changes are 31% off; 9 of 9 go the right way. This met our marks.", "The ratio c/a, against AlScN, AlBN, GaScN and ZnMgO films: 0.9% off on 20 values (mark 1.5%); the changes are 33% off; 12 of 12 go the right way. This met our marks.", "The HSE06 gap, against AlScN, AlBN, AlYN and ZnMgO films: 12% off on 13 values (mark 10%); the changes are 39% off; 7 of 8 go the right way. This missed our marks.", "The dopant's share past which rock salt is lower than wurtzite, against where it first appears in films: 33% off on 4 values (mark 25%). This missed our marks. It's 49% against 35 to 40% in AlScN, 37% against 58% in ZnMgO, and 19% against 30% in AlCrN.", "Other dopants weren't checked, nor the effects of vacancies or strain.", "VASP's r²SCAN+rVV10 differs by 1% on 7 energies (of 339 meV per formula unit on average).", "In undoped crystals, on 33 energies (of 350 meV per formula unit on average), the differences from the RPA are 3% for r²SCAN+rVV10, 5% for r²SCAN, 9% for PBEsol, 6% for LDA and 4% for HSE06.", "A doped cell's stress-free phases are searched twice, the second time harder. So a lower form may remain.", "Another quasi-random arrangement of the dopants changed 36 energies between phases by 5% on average, and 27 meV per formula unit at most."], "energy_over_the_wurtzite_phase_meV_per_formula_unit": {"layered hexagonal (held flat)": {"r²SCAN+rVV10": 253.4, "r²SCAN": 259.8, "PBEsol": 235.3, "LDA": 247.6, "HSE06": 251.0, "methods_agree_on_the_sign": "yes"}, "rock salt": {"r²SCAN+rVV10": 333.0, "r²SCAN": 392.7, "PBEsol": 310.9, "LDA": 308.7, "HSE06": 408.5, "methods_agree_on_the_sign": "yes"}, "zinc blende": {"r²SCAN+rVV10": 0.3, "r²SCAN": 0.8, "PBEsol": 0.7, "LDA": -0.7, "HSE06": 2.9, "methods_agree_on_the_sign": "too close to tell"}}, "lowest_of_these": {"r²SCAN+rVV10": "wurtzite or zinc blende (within 2 meV)", "r²SCAN": "wurtzite or zinc blende (within 2 meV)", "PBEsol": "wurtzite or zinc blende (within 2 meV)", "LDA": "zinc blende or wurtzite (within 2 meV)", "HSE06": "wurtzite"}, "changes": {"from": "ZnS, stress-free", "the layered hexagonal (held flat) phase's energy over the wurtzite phase's, in meV per formula unit": {"r²SCAN+rVV10": -96.3, "r²SCAN": -89.1, "PBEsol": -105.9, "LDA": -114.0, "HSE06": -84.1, "methods_agree_on_the_sign": "yes"}, "the zinc blende phase's energy over the wurtzite phase's, in meV per formula unit": {"r²SCAN+rVV10": 6.1, "r²SCAN": 6.1, "PBEsol": 6.3, "LDA": 6.2, "HSE06": 6.1, "methods_agree_on_the_sign": "yes"}, "the wurtzite phase's gap, in eV": {"r²SCAN+rVV10": 0.36, "r²SCAN": 0.37, "PBEsol": 0.32, "LDA": 0.32, "HSE06": 0.3, "methods_agree_on_the_sign": "yes"}, "the wurtzite phase's last filled and first empty levels, in eV": {"HSE06": [-0.51, -0.21]}}, "phases": {"wurtzite": {"search": "PET-MAD relaxed 51 starts, of which 51 kept this phase, and r²SCAN+rVV10 refined 2.", "r²SCAN+rVV10": {"a_A": 3.864, "c_A": 6.305, "c_over_a": 1.631, "mean_u": 0.3757, "least_and_most_buckling_of_a_column_A": [0.71, 0.83], "volume_per_cation_site_A3": 40.77, "by_element": {"Zn": {"coordination": 4.0, "bond_A": 2.337, "bader_charge_e": 0.97}, "Mg": {"coordination": 4.0, "bond_A": 2.425, "bader_charge_e": 1.67}, "S": {"coordination": 4.0, "bond_A": 2.363, "bader_charge_e": -1.21}}}, "r²SCAN": {"a_A": 3.879, "c_A": 6.326}, "PBEsol": {"a_A": 3.859, "c_A": 6.293}, "LDA": {"a_A": 3.816, "c_A": 6.229}, "gap_eV": {"r²SCAN+rVV10": 3.14, "r²SCAN": 3.15, "PBEsol": 2.48, "LDA": 2.51, "HSE06": 3.8}}, "layered hexagonal (held flat)": {"r²SCAN+rVV10": {"a_A": 4.057, "c_A": 5.577, "c_over_a": 1.375, "mean_u": 0.5, "least_and_most_buckling_of_a_column_A": [0.0, 0.0], "volume_per_cation_site_A3": 39.75, "by_element": {"Zn": {"coordination": 3.6, "bond_A": 2.339, "bader_charge_e": 1.01}, "Mg": {"coordination": 4.5, "bond_A": 2.487, "bader_charge_e": 1.69}, "S": {"coordination": 3.8, "bond_A": 2.385, "bader_charge_e": -1.24}}}, "r²SCAN": {"a_A": 4.061, "c_A": 5.65}, "PBEsol": {"a_A": 4.061, "c_A": 5.508}, "LDA": {"a_A": 4.021, "c_A": 5.441}, "gap_eV": {"r²SCAN+rVV10": 2.1, "r²SCAN": 2.18, "PBEsol": 1.49, "LDA": 1.4, "HSE06": 2.76}, "last_filled_and_first_empty_levels'_shifts_from_the_wurtzite_phase_eV": {"HSE06": [0.38, -0.66]}}, "rock salt": {"search": "PET-MAD relaxed 67 starts, of which 37 kept this phase, and r²SCAN+rVV10 refined 4.", "r²SCAN+rVV10": {"a_A": 5.096, "volume_per_cation_site_A3": 33.08, "by_element": {"Zn": {"coordination": 6.0, "bond_A": 2.532, "bader_charge_e": 1.05}, "Mg": {"coordination": 6.0, "bond_A": 2.573, "bader_charge_e": 1.7}, "S": {"coordination": 6.0, "bond_A": 2.545, "bader_charge_e": -1.27}}}, "r²SCAN": {"a_A": 5.115}, "PBEsol": {"a_A": 5.079}, "LDA": {"a_A": 5.026}, "gap_eV": {"r²SCAN+rVV10": 1.06, "r²SCAN": 1.16, "PBEsol": 0.62, "LDA": 0.51, "HSE06": 1.62}, "last_filled_and_first_empty_levels'_shifts_from_the_wurtzite_phase_eV": {"HSE06": [0.32, -1.86]}}, "zinc blende": {"search": "PET-MAD relaxed 51 starts, of which 51 kept this phase, and r²SCAN+rVV10 refined 2.", "r²SCAN+rVV10": {"a_A": 5.462, "volume_per_cation_site_A3": 40.73, "by_element": {"Zn": {"coordination": 4.0, "bond_A": 2.336, "bader_charge_e": 0.97}, "Mg": {"coordination": 4.0, "bond_A": 2.425, "bader_charge_e": 1.67}, "S": {"coordination": 4.0, "bond_A": 2.362, "bader_charge_e": -1.2}}}, "r²SCAN": {"a_A": 5.481}, "PBEsol": {"a_A": 5.454}, "LDA": {"a_A": 5.395}, "gap_eV": {"r²SCAN+rVV10": 3.08, "r²SCAN": 3.09, "PBEsol": 2.42, "LDA": 2.46, "HSE06": 3.74}, "last_filled_and_first_empty_levels'_shifts_from_the_wurtzite_phase_eV": {"HSE06": [-0.01, -0.07]}}}, "r²SCAN+rVV10_structure_of_the_wurtzite_phase": {"cell_A": [[11.593, 0.0, 0.0], [0.0, 13.387, 0.0], [0.0, 0.0, 12.609]], "fractional_positions": {"Zn": "0.9986 0.0051 0.9997; 0.1655 0.2478 0.0002; 0.9985 0.1635 0.2498; 0.9963 0.0036 0.5003; 0.1612 0.2507 0.5004; 0.9971 0.1673 0.7504; 0.1632 0.4146 0.7511; 0.9974 0.6694 0.2546; 0.1629 0.9206 0.2507; 0.9956 0.4976 0.5045; 0.9968 0.6667 0.7467; 0.1615 0.9185 0.7503; 0.3324 0.1665 0.2535; 0.5030 0.4130 0.2510; 0.5050 0.2497 0.4971; 0.3349 0.4982 0.0019; 0.5017 0.7479 0.9980; 0.5028 0.9190 0.2528; 0.5061 0.7510 0.5024; 0.5033 0.9153 0.7484; 0.8326 0.2478 0.9983; 0.6688 0.1645 0.2536; 0.6701 0.9993 0.5006; 0.8332 0.2487 0.5018; 0.6706 0.1649 0.7468; 0.8333 0.4154 0.7494; 0.6653 0.4999 0.9985; 0.8348 0.9193 0.2538; 0.6708 0.5004 0.5022; 0.8323 0.7506 0.5018; 0.6705 0.6684 0.7494; 0.8356 0.9187 0.7468", "Mg": "0.1648 0.4135 0.2485; 0.9988 0.4962 0.9961; 0.1634 0.7517 0.0006; 0.1630 0.7520 0.4982; 0.3329 0.9993 0.0019; 0.5014 0.2523 0.0032; 0.3346 0.0016 0.4968; 0.3318 0.1650 0.7465; 0.5031 0.4160 0.7474; 0.3352 0.6688 0.2478; 0.3341 0.4978 0.4982; 0.3328 0.6678 0.7512; 0.6684 0.9996 0.9990; 0.8324 0.4142 0.2500; 0.8340 0.7518 0.9979; 0.6673 0.6683 0.2501", "S": "0.9981 0.0005 0.1860; 0.1651 0.2418 0.1859; 0.9974 0.1673 0.4360; 0.1585 0.4150 0.4407; 0.9992 0.0034 0.6858; 0.1588 0.2512 0.6856; 0.9993 0.1692 0.9363; 0.1726 0.4121 0.9374; 0.9987 0.5066 0.1880; 0.1603 0.7546 0.1939; 0.9923 0.6618 0.4397; 0.1588 0.9228 0.4350; 0.9987 0.4995 0.6903; 0.1598 0.7536 0.6910; 0.9990 0.6642 0.9305; 0.1597 0.9216 0.9353; 0.3340 0.0001 0.1963; 0.5014 0.2464 0.1961; 0.3324 0.1755 0.4390; 0.5091 0.4148 0.4369; 0.3331 0.9918 0.6897; 0.5067 0.2454 0.6823; 0.3305 0.1691 0.9387; 0.5000 0.4213 0.9393; 0.3391 0.4955 0.1878; 0.5020 0.7582 0.1829; 0.3400 0.6709 0.4407; 0.5079 0.9147 0.4377; 0.3272 0.4964 0.6897; 0.5069 0.7511 0.6871; 0.3360 0.6639 0.9444; 0.5005 0.9110 0.9334; 0.6684 0.0004 0.1927; 0.8333 0.2431 0.1846; 0.6695 0.1645 0.4389; 0.8326 0.4140 0.4432; 0.6684 0.9994 0.6866; 0.8338 0.2501 0.6871; 0.6698 0.1685 0.9320; 0.8260 0.4120 0.9352; 0.6623 0.4979 0.1837; 0.8380 0.7556 0.1908; 0.6686 0.6657 0.4429; 0.8345 0.9164 0.4395; 0.6739 0.5041 0.6868; 0.8338 0.7527 0.6875; 0.6639 0.6639 0.9352; 0.8398 0.9209 0.9316"}}, "run_times": ["one phase's search with PET-MAD, and its r²SCAN+rVV10 relaxations in our DFT code, 6 runs (96 atoms): 97 to 644 s each on 8 vCPUs (AMD EPYC, AMD EPYC 9755).", "one route's r²SCAN+rVV10 relaxations and elastic bands in our DFT code, with starts and steps from PET-MAD (96 atoms): 919 s on 8 vCPUs (AMD EPYC 9755).", "r²SCAN+rVV10 single points in our DFT code, with a search for lower electronic states and Bader charges (96 atoms): 1,198 s on 8 vCPUs (AMD EPYC 9755).", "the phases, bands and saddle relaxed again in r²SCAN, in our DFT code, with steps from PET-MAD (96 atoms): 1,192 s on 8 vCPUs (AMD EPYC 9755).", "r²SCAN single points in our DFT code, with a search for lower electronic states (96 atoms): 225 s on 8 vCPUs (AMD EPYC 9755).", "the phases, bands and saddle relaxed again in PBEsol, in our DFT code, with steps from PET-MAD (96 atoms): 786 s on 8 vCPUs (AMD EPYC 9755).", "PBEsol single points in our DFT code, with a search for lower electronic states (96 atoms): 348 s on 8 vCPUs (AMD EPYC 9755).", "the phases, bands and saddle relaxed again in LDA, in our DFT code, with steps from PET-MAD (96 atoms): 688 s on 8 vCPUs (AMD EPYC 9755).", "LDA single points in our DFT code, with a search for lower electronic states (96 atoms): 292 s on 8 vCPUs (AMD EPYC 9755).", "HSE06 single points in our DFT code, with a search for lower electronic states (96 atoms): 80 s on one H100."]}